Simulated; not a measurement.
{"formula": "Sc3SnCN", "space_group": "P-3m1", "property": "orbital make-up of the electronic states", "method": {"name": "r²SCAN, with Löwdin's projections of the states", "program": "our DFT code", "known_error": "In our tests on 61 crystals, our DFT code and VASP agreed within 0.05 eV on a centre and 1 point on a share nine times in ten, but another choice of orbitals often changes a share by 10 to 60% of itself, and typically moves a centre by 0.1 eV, or by 0.3 for an early metal's d and 0.7 for a metal's p."}, "notes": ["Our DFT code projects the states on free atoms' orbitals, made orthogonal by Löwdin's method, and our own script averages over energy, so counts and shares are approximate.", "A shell's centre is the mean energy of the middle 80% of its filled states, over all its element's atoms, and its marks are the means around their 10% and 90% points. Its count includes its share of the bonds, so a formally empty shell has one too.", "What a shell has below the lowest energy that is counted, as in the 2s bands of N, O and F, is left out, so its count can be short.", "Energies are from the Fermi level, and states are counted down to −12 eV, or −17 for Sn 5s. A shell may have gaps between its marks, so its centre is a mean and needn't be a level. Weight in a distant band can pull a mark far out, and the centre too.", "Densities of states are of both spins, and are converged to about 5%, except beside narrow peaks and in dips. Those at the Fermi level are averaged over about 0.1 eV, so beside a steep edge they take in its tail.", "The rest of the states lies in shells that aren't named, such as most elements' outer s, or in no orbital, as between the atoms. Most metals' empty p shells aren't projected on, so their neighbours' counts and shares take in part of that weight.", "The d shell of Sc is wide enough to take in part of the neighbours' states, so its weight in the filled states and at the Fermi level can be too high.", "These states are calculated without spin–orbit coupling, which would split Sn 5p."], "caution": "The crystal's structure or ground state is in some doubt; see the notes after the results.", "values": {"filled_shells": {"Sc 3d": {"electrons_per_atom": 1.7, "centre_eV": -2.24, "lower_mark_eV": -6.3, "upper_mark_eV": -0.4}, "Sn 5s": {"electrons_per_atom": 1.5, "centre_eV": -7.05, "lower_mark_eV": -9.7, "upper_mark_eV": -2.8}, "Sn 5p": {"electrons_per_atom": 2.9, "centre_eV": -2.53, "lower_mark_eV": -6.8, "upper_mark_eV": -0.8}, "C 2p": {"electrons_per_atom": 3.4, "centre_eV": -1.22, "lower_mark_eV": -2.6, "upper_mark_eV": -0.4}, "N 2p": {"electrons_per_atom": 4.3, "centre_eV": -4.01, "lower_mark_eV": -5.2, "upper_mark_eV": -3.2}}, "states_at_the_fermi_level_per_eV_per_atom": 0.33, "mean_states_per_eV_per_atom_in_ranges_from_the_fermi_level": {"−1.5 to 0 eV": 0.68, "−0.3 to 0 eV": 0.41, "0 to 0.3 eV": 0.26, "0 to 1.5 eV": 0.29}, "shares_at_the_fermi_level_percent": {"Sc 3d": 50, "C 2p": 35, "Sn 5p": 11, "Sn 5s": 2, "N 2p": 1, "the rest": 2}, "states_at_the_fermi_level_per_eV_per_atom_of_its_element": {"Sc 3d": 0.33, "Sn 5s": 0.034, "Sn 5p": 0.21, "C 2p": 0.69, "N 2p": 0.014}}, "structure": {"cell": {"a": 3.298, "c": 20.179}, "sites": [["Sc", "1a", 0, 0, 0], ["Sc", "1b", 0, 0, 0.5], ["Sc", "2d", "1/3", "2/3", 0.1213], ["Sc", "2d", "1/3", "2/3", 0.3739], ["Sn", "2c", 0, 0, 0.2438], ["C", "2d", "1/3", "2/3", 0.5715], ["N", "2d", "1/3", "2/3", 0.9343]], "relaxed_in": "r²SCAN", "starting_structure": "a calculated one from the Open Quantum Materials Database"}, "ground_state": {"method": "r²SCAN", "program": "our DFT code", "energy_above_hull_meV_per_atom": 80, "magnetic_order": "ferromagnetic", "kind_of_order_is_decided_in_this_method": false}, "notes_on_the_results": {"notes": ["Within 1.5 eV of the Fermi level the density of states, per eV and atom and averaged over about 0.1 eV, is highest (1.04) at −0.70 eV. It stays above half of that from −1.48 to −0.48 eV. Within 1.5 eV of the Fermi level it is lowest (0.13) at +0.60 eV.", "The remaining notes are on the crystal's structure and ground state.", "The magnetic order is undecided, since no order with opposed spins was tried. DFT often gives a metal weak moments that the real one lacks, so this one's may not be real."]}, "run_times": {"this_property": ["Our DFT code, r²SCAN single point with density of states (12 atoms, 432 k-points, 2,116-point k-mesh for the density of states, spin-polarised): 47 s on 16 vCPUs (AMD EPYC)."]}}